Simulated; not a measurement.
{"formula": "K2Co3S4", "space_group": "Fmmm", "property": "magnetic ground state among collinear orders", "method": {"name": "r²SCAN", "program": "dft", "known_error": "On insulators without a U in our tests, it told rightly whether a magnet has a net moment or is an antiferromagnet in 124 of 135, missed measured ordered moments by 0.4 μB on average, and gave an order to 9 of 22 that really have none. Its competing phases and elements may have used any of our builds. Put on one zero, their energies agreed within 0.13 meV per atom in nine of ten, but about one magnetic run in fifty ended in another state."}, "notes": ["The moments are spins alone, and a site's is that within a sphere whose radius is about 0.4 of its atom's shortest bond.", "A label such as Co1 counts that element's sites, in the structure's order."], "caution": "Some of these results are doubtful; see the notes after them.", "values": {"magnetic_order": "ferromagnetic", "kind_of_order_is_decided_in_this_method": false, "net_moment_μB_per_formula_unit": 3.0, "magnetisation_T": 0.19, "site_moments_μB": {"Co1": 0.98, "Co2": 0.98}, "list_of_orders": [{"order": "spins opposed in none of the Co1–Co2 pairs at 2.81 Å, none of the Co2–Co2 pairs at 2.84 Å and all at 6.70 Å", "energy_meV_per_magnetic_atom": -0.3}, {"order": "parallel spins", "energy_meV_per_magnetic_atom": 0}, {"order": "spins opposed in half of the Co1–Co2 pairs at 2.81 Å, none of the Co2–Co2 pairs at 2.84 Å and none at 6.70 Å", "energy_meV_per_magnetic_atom": 48}, {"order": "spins opposed in all of the Co1–Co2 pairs at 2.81 Å, none of the Co2–Co2 pairs at 2.84 Å and all at 6.70 Å", "energy_meV_per_magnetic_atom": 89}]}, "structure": {"cell": {"a": 5.678, "b": 9.705, "c": 13.4}, "sites": [["K", "8i", 0, 0, 0.3411], ["Co", "4a", 0, 0, 0], ["Co", "8e", 0.25, 0.25, 0], ["S", "16m", 0, 0.1668, 0.11]], "relaxed_in": "r²SCAN", "starting_structure": "a calculated one from the Alexandria database"}, "ground_state": {"method": "r²SCAN", "program": "dft", "energy_above_hull_meV_per_atom": 28}, "notes_on_the_results": {"notes": ["By their coarse meshes of k-points, the list's energies can be several meV off.", "The crystal lies 28 meV per atom above another structure of this formula, one built by analogy with a form of K₂Mn₃S₄, in space group P2/c.", "The magnetic order is undecided, since the lowest states are too close to rank with confidence. One of them has opposed spins and no net moment, and the values are for another.", "No state is clearly lower than this one, of those found from 11 collinear starts. The list's distances and energies, per Co, are from rougher runs with fewer k-points, on the structure relaxed from parallel spins. With the full k-points, and relaxed only where that promised a gain, the best other state lies 0.3 meV per Co lower. That is so slight that parallel spins are shown by convention. The gap depends on the order: in r²SCAN and on the same k-points, another state, with opposed spins and no net moment, has a gap that is 0.14 eV wider. The list leaves out further states, from +48 up.", "Without a U, the gap in r²SCAN of a compound with moments on an open d shell can be several times too narrow."]}}